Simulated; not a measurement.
{"formula": "V4AlGeC2", "space_group": "P-6m2", "property": "optical response and colour of a metal", "method": {"name": "r²SCAN", "program": "dft", "known_error": "In our tests on 21 metals, its reflectance near 633 nm missed the measured one by 4 percentage points in the median, but by 19 to 28 in copper, TiN and AuAl₂, and in an earlier test by 38 in VN."}, "notes": ["The spectrum is that of independent particles, without local fields or spin–orbit coupling. The free electrons' damping isn't calculated, but taken as 0.1 eV. The transitions between bands are smeared by 0.1 eV, and their lifetimes, which would smooth peaks and dips, are left out.", "A reflectance is a flat surface's at normal incidence, and the colour is that of its mirror reflection in daylight. They and ε are means over polarisations. The film is free-standing and has that mean ε, and the sunlight is AM1.5G. The sphere is far smaller than the wavelength, and a value for a range is a mean over photon energy.", "The lowest plasmon is taken as the first energy at which ε₁ rises through zero with an ε₂ under 2, or under 5 if that zero is sharp. The strongest peak of energy loss can lie far higher. Over 8 eV ε₁ often grazes zero, so the plasmon can be many eV wide, and another zero could have counted. Its energy hasn't been tested against measurement."], "values": {"unscreened_plasma_energy_of_free_electrons_eV": 3.8, "least_unscreened_plasma_energy_over_polarisations_eV": 1.66, "polarisation_of_plasmon_and_onset": "across c", "lowest_plasmon_eV": 19.19, "interband_onset_eV": null, "reflectance_percent": {"450 nm": 49, "550 nm": 48, "633 nm": 48, "650 nm": 48}, "permittivity_at_633_nm": {"ε1": 3.7, "ε2": 17}, "interband_ε2": {"0.5 eV": 57, "0.75 eV": 40, "1 eV": 25, "1.25 eV": 29, "1.5 eV": 19, "2 eV": 16, "3 eV": 13, "5 eV": 16}, "colour_CIELAB": {"L*": 75, "a*": 0, "b*": 0, "C*": 0}, "sunlight_absorbed_by_an_opaque_piece_percent": 46, "daylight_through_a_10_nm_film_percent": 26, "width_of_hyperbolic_range_eV": 0.0, "absorption_of_a_small_sphere_in_water_um2_per_um3": {"400 to 700 nm": 13, "700 to 1350 nm": 6.0}, "mean_interband_ε2_from_800_to_2500_nm": 33}, "structure": {"cell": {"a": 2.94, "c": 12.59}, "sites": [["V", "2g", 0, 0, 0.3433], ["V", "2h", "1/3", "2/3", 0.1696], ["Al", "1a", 0, 0, 0], ["Ge", "1d", "1/3", "2/3", 0.5], ["C", "2i", "2/3", "1/3", 0.2556]], "relaxed_in": "r²SCAN", "starting_structure": "a calculated one, made by putting other elements into a structure from the Materials Project or the Crystallography Open Database and relaxing it with the learned potential PET-OMat"}, "ground_state": {"method": "r²SCAN", "program": "dft", "energy_above_hull_meV_per_atom": 4, "magnetic_order": "none"}, "notes_on_the_results": {"notes": ["The free electrons' plasma energy is 3.80 eV (4.5 across c and 1.7 along c). The plasmon is given for light polarised across c, where the crystal conducts best. That polarisation's ε₁ first rises through zero at 0.98 eV, but with an ε₂ of 26 that is too damped to count as a plasmon. The lowest zero that is sharp, or has little loss, is the plasmon at 19.19 eV.", "For light polarised across c, the ε₂ of the transitions between bands is already over 1 at 0.3 eV, the lowest energy that is looked at, so no onset is given. A clear window, in which it stays under 1 just above the plasmon, is looked for only where the plasmon lies under 5 eV.", "At 633 nm, by axis, ε is 8.2 + 13i across c and −5.3 + 24i along c. Depending on the polarisation, it reflects 41% across c and 61% along c, a contrast of 20 points.", "The absorption of a small sphere of it in water has no strong, clear peak between 0.5 and 5 eV, but rises to 29 μm² per μm³ by 5 eV. The sphere's plasmon needs ε₁ near −3.5 and a small ε₂.", "From 5.07 eV to 5.85 eV, ε₁ is negative for one polarisation and positive for another, and that is the widest of several such stretches. But to count as hyperbolic it has to be larger in size than ε₂ in both, and no such range is 0.05 eV wide. Within that stretch it comes nearest at 5.45 eV, where ε is −2.6 + 15i across c and 2.6 + 15i along c."]}, "run_times": {"this_property": ["r²SCAN single point with independent-particle optics (8 atoms, 900 k-points, 91 bands, k·p interpolation between the k-points): 55 s on 4 vCPUs (AMD EPYC)."]}}